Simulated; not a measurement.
{"material": "Cu3Sn", "structure_type": "space group Pmmn", "space_group": "Pmmn (59)", "method": "Plane-wave PAW DFT, on a perfect, fully ordered crystal. r²SCAN, PBEsol and RPBE each relaxed it at 0 K within its space group, and searched its primitive cell for a lower electronic or magnetic state. Each keeps its own lattice. The main method is r²SCAN, whose lattice and moments any further method takes, with no such search. Spin–orbit coupling is left out unless it's named. Each film or square line is a flawless single crystal at 295 K, with the bulk's bands, and with walls that are assumed to scatter every electron diffusely. Grain boundaries, liners, surface states and confinement are left out, so the narrowest widths only show that model's limit. It's solved in the relaxation-time approximation, in which each state takes the transport time of the nearest patch of the Fermi surface in the bulk's full Boltzmann solution for scattering by phonons. A mean is over 192 evenly spread orientations, as for long grains in series.", "lab_check": "This model passed its lab check on elemental metals' films. With diffuse faces the main method differed from 16 measured rises in resistivity of thin single-crystal films, of 6 elemental metals and nearly all from one laboratory, by 39% on average (12 too low), where our limit for passing is 50%, and gave about half of the one magnet's. It differed from 12 less certain values by a factor of 1.5 on average. An earlier study of this model missed a stricter limit on more films. Lines are unchecked. No compound has a firm check.", "conventional_cell_by_method": {"r²SCAN": {"a_A": 4.2833, "b_A": 5.4686, "c_A": 4.7876}, "PBEsol": {"a_A": 4.2585, "b_A": 5.4342, "c_A": 4.7771}, "RPBE": {"a_A": 4.3788, "b_A": 5.6007, "c_A": 4.9321}}, "primitive_cell_in_r²SCAN": {"vectors_A": [[4.2833, 0.0, 0.0], [0.0, 5.4686, 0.0], [0.0, 0.0, 4.7876]], "fractional_sites": [["Cu", 0.0, 0.0, 0.201], ["Cu", 0.5, 0.5, 0.799], ["Cu", 0.0, 0.2531, 0.6552], ["Cu", 0.0, 0.7469, 0.6552], ["Cu", 0.5, 0.7531, 0.3448], ["Cu", 0.5, 0.2469, 0.3448], ["Sn", 0.0, 0.5, 0.1577], ["Sn", 0.5, 0.0, 0.8423]]}, "largest_difference_from_a_fuller_solution_on_the_Cartesian_axes_at_5_to_20_nm_percent": {"r²SCAN": 0.7, "PBEsol": 0.7, "RPBE": 0.5, "r²SCAN with spin–orbit coupling": 1.0}, "widths_nm": [2, 3, 4, 5, 7, 10, 15, 20, 30, 50], "mean_resistivity_uohm_cm": {"r²SCAN": {"bulk": 6.15, "film": [26.0, 20.2, 17.0, 15.1, 12.7, 10.8, 9.29, 8.48, 7.67, 7.02], "line": [53.1, 37.7, 29.9, 25.2, 19.8, 15.7, 12.4, 10.8, 9.16, 7.88]}, "PBEsol": {"bulk": 5.93, "film": [25.4, 19.7, 16.6, 14.7, 12.4, 10.5, 9.02, 8.23, 7.43, 6.79], "line": [52.3, 37.1, 29.4, 24.8, 19.4, 15.3, 12.1, 10.5, 8.9, 7.63]}, "RPBE": {"bulk": 7.41, "film": [28.8, 22.5, 19.1, 17.0, 14.4, 12.4, 10.7, 9.88, 9.01, 8.33], "line": [57.5, 41.1, 32.8, 27.8, 21.9, 17.5, 14.1, 12.3, 10.6, 9.23]}, "r²SCAN with spin–orbit coupling": {"bulk": 6.29, "film": [26.3, 20.4, 17.3, 15.3, 12.9, 11.0, 9.46, 8.64, 7.82, 7.17], "line": [53.7, 38.2, 30.3, 25.6, 20.1, 15.9, 12.6, 11.0, 9.32, 8.03]}}, "least_and_most_of_the_orientations_tried_in_r²SCAN_uohm_cm": {"film": {"5 nm": [12.8, 18.8], "10 nm": [9.3, 13.0], "20 nm": [7.33, 9.8]}, "line": {"5 nm": [21.9, 29.6], "10 nm": [13.8, 17.9], "20 nm": [9.53, 12.1]}}, "by_top_face_in_r²SCAN_uohm_cm": {"(001), with the current along [100]": {"film": {"5 nm": 12.8, "10 nm": 9.3, "20 nm": 7.33}, "line": {"5 nm": 22.9, "10 nm": 14.1, "20 nm": 9.59}}, "(001), with the current at right angles to [100]": {"film": {"5 nm": 13.6, "10 nm": 10.2, "20 nm": 8.22}, "line": {"5 nm": 22.9, "10 nm": 14.6, "20 nm": 10.3}}, "(100), with the current along [001]": {"film": {"5 nm": 13.1, "10 nm": 10.4, "20 nm": 8.84}, "line": {"5 nm": 26.8, "10 nm": 17.0, "20 nm": 11.8}}, "(100), with the current at right angles to [001]": {"film": {"5 nm": 12.8, "10 nm": 9.85, "20 nm": 8.14}, "line": {"5 nm": 22.9, "10 nm": 14.6, "20 nm": 10.3}}, "(010), with the current along [100]": {"film": {"5 nm": 14.9, "10 nm": 10.2, "20 nm": 7.72}, "line": {"5 nm": 22.9, "10 nm": 14.1, "20 nm": 9.58}}, "(010), with the current at right angles to [100]": {"film": {"5 nm": 18.8, "10 nm": 13.0, "20 nm": 9.8}, "line": {"5 nm": 26.8, "10 nm": 17.0, "20 nm": 11.8}}, "(110), with the current along [001]": {"film": {"5 nm": 16.9, "10 nm": 12.1, "20 nm": 9.48}, "line": {"5 nm": 27.0, "10 nm": 17.1, "20 nm": 12.0}}, "(110), with the current at right angles to [001]": {"film": {"5 nm": 16.6, "10 nm": 11.4, "20 nm": 8.57}, "line": {"5 nm": 24.6, "10 nm": 15.3, "20 nm": 10.5}}, "(101), with the current along [010]": {"film": {"5 nm": 15.0, "10 nm": 10.8, "20 nm": 8.48}, "line": {"5 nm": 23.1, "10 nm": 14.8, "20 nm": 10.5}}, "(101), with the current at right angles to [010]": {"film": {"5 nm": 17.9, "10 nm": 12.2, "20 nm": 9.11}, "line": {"5 nm": 28.4, "10 nm": 17.1, "20 nm": 11.5}}, "(011), with the current along [100]": {"film": {"5 nm": 13.0, "10 nm": 9.39, "20 nm": 7.38}, "line": {"5 nm": 22.8, "10 nm": 14.1, "20 nm": 9.55}}, "(011), with the current at right angles to [100]": {"film": {"5 nm": 15.3, "10 nm": 11.0, "20 nm": 8.69}, "line": {"5 nm": 23.4, "10 nm": 15.1, "20 nm": 10.8}}, "(111), with the current along [10-1]": {"film": {"5 nm": 15.8, "10 nm": 11.3, "20 nm": 8.75}, "line": {"5 nm": 28.3, "10 nm": 17.0, "20 nm": 11.4}}, "(111), with the current at right angles to [10-1]": {"film": {"5 nm": 15.1, "10 nm": 10.8, "20 nm": 8.45}, "line": {"5 nm": 26.1, "10 nm": 16.0, "20 nm": 10.9}}}, "mean_resistivity_of_a_10_nm_line": {"range_across_methods_as_percent_of_their_mean": 14.0, "over_copper's_in_the_same_functional": {"r²SCAN": 1.93, "PBEsol": 1.91, "RPBE": 2.02, "r²SCAN with spin–orbit coupling": 1.96}}, "mean_resistivity_of_a_5_nm_line": {"range_across_methods_as_percent_of_their_mean": 12.0, "over_copper's_in_the_same_functional": {"r²SCAN": 1.74, "PBEsol": 1.73, "RPBE": 1.8, "r²SCAN with spin–orbit coupling": 1.76}}, "run_times": ["r²SCAN relaxation of the crystal, with a search for lower electronic states, in the DFT code (8 atoms): 171 s on 32 vCPUs (Intel Xeon).", "PBEsol relaxation of the crystal, with a search for lower electronic states, in the DFT code (8 atoms): 73 s on 32 vCPUs (AMD EPYC).", "RPBE relaxation of the crystal, with a search for lower electronic states, in the DFT code (8 atoms): 107 s on 32 vCPUs (Intel Xeon).", "r²SCAN phonons and phonon-limited resistivity, in the DFT code (8 atoms): 119 s on one H100.", "PBEsol phonons and phonon-limited resistivity, in the DFT code (8 atoms): 121 s on one H100.", "RPBE phonons and phonon-limited resistivity, in the DFT code (8 atoms): 2,402 s on 32 vCPUs (Intel Xeon).", "r²SCAN with spin–orbit coupling phonons and phonon-limited resistivity, in the DFT code (8 atoms): 539 s on one H100."]}